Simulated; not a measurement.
{"material": "amorphous SiO₂/largely crystalline HfO₂ with an oxide layer of 50% Dy and 50% Ga", "family": "dipole layers between amorphous silica and largely crystalline hafnia", "design": {"dopant": "Ga", "codopant": "Dy", "share": 50}, "added_cations_1e14_per_cm2": {"Dy": 3.63, "Ga": 3.63}, "method": "Learned potentials made this structure. NEP89 quenched the two films, and PET-MAD relaxed them, and then, with every mass set to 25 u, melted the middle of the stack at 5000 K, held it at 3200 K for 4.5 ps, cooled it to 1400 K in 9 ps and then to 100 K, and relaxed it. r²SCAN in our DFT code at 500 eV (PAW, Γ point, dipole correction) then relaxed it for up to 12 steps, towards 0.12 eV/Å. Atoms tagged 0 stayed where the potentials put them, and those tagged 2 moved as one body. The undoped stacks' and crystalline oxides' values were calculated beforehand in our DFT code, with the same PAW files. A threshold shift is the vacuum step of a blank, which is the same stack with a layer of HfO₂, less this stack's. The learned potential is poor for open 4f shells, so it melted Y in place of Dy, and only the DFT relaxation tells the two apart. There Dy is trivalent, with its 4f electrons held in the core, so their levels are left out of the gap.", "check_against_measurements": "This method missed its check: for six elements, differences between mean shifts were 0.32 V off, where 0.25 was allowed and predicting no change gives 0.44. That supports a large change's direction, and not its size. The other quantities are unchecked. Measured with Dy alone, in other stacks: about −0.25 V from a 1 nm cap, of which an unknown share reached the interface (Van Elshocht et al., Journal of Vacuum Science and Technology B 27, 209, 2009). No measured shift was compared for Ga.", "limits": "There is no silicon channel, gate metal or fixed charge, and the layer was put at the interface by hand. The potentials have no explicit long-range electrostatics. PET-MAD's energies favour large dipoles more than r²SCAN's do, so it probably exaggerates differences between layers. The slab's free faces can set its gap. The melt's height is fixed by an assumed volume for each oxide, which the added thickness mostly repeats.", "note": "This is one small glass. Its step scatters from glass to glass by 0.6 to 1.2 V, depending on the layer, so only the mean of many is a prediction. A state's shares are as our DFT code divides it among the atoms, and another division would give other shares.", "caution": "Some of these results are doubtful; see the notes after them.", "zero_of_the_shifts": "The blank only adds HfO₂ to HfO₂, which should shift nothing, yet its vacuum step lies 0.26 ± 0.05 V from that of the stack with no layer, for an unknown cause. So the zero of these shifts is unsure by about that much, and those from the blank were mostly more negative than the measured ones. This layer's mean shift is negative from the blank and positive from the stack with no layer, so the calculation doesn't show which way it moves a threshold.", "threshold_shift_of_all_cells_V": {"mean": -0.204, "standard_error": 0.069, "cells": 127, "mean_from_the_stack_with_no_layer": 0.061}, "r2SCAN": {"vacuum_step_hafnia_less_silica_eV": -1.454, "slab_gap_eV": 4.303, "highest_filled_state_shares": {"Si": 0.0, "O": 0.96, "Hf": 0.04, "Dy": 0.0, "Ga": 0.0}, "lowest_empty_state_shares": {"Si": 0.0, "O": 0.39, "Hf": 0.61, "Dy": 0.0, "Ga": 0.0}, "threshold_shift_V": -0.152, "largest_force_left_eV_per_angstrom": 0.214, "dopants": {"Dy": {"effective_coordination_number": 5.24, "oxygen_bond_angstrom": 2.29, "share_of_its_oxygens_on_Si": 0.36, "share_of_its_oxygens_on_Hf": 0.73}, "Ga": {"effective_coordination_number": 4.38, "oxygen_bond_angstrom": 1.889, "share_of_its_oxygens_on_Si": 0.47, "share_of_its_oxygens_on_Hf": 0.58}}, "Si_O_Si_bridges": 40, "oxygens_on_one_Si": 17, "O_O_bonds": 0}, "structure_from_the_learned_potentials": {"cell_angstrom": [10.5, 10.5, 29.0], "elements": "Si Si O O Si O O Si O Si Si Si O O O O Si Si O O O O Si O O O O O Si O Si O O O O O Si O Si O Si O O O O O O O O O Si O Si Si Si Si O Si O O O O O Si Si O O O O O O Si O Hf O Hf O O O O O O O O O Hf O Hf Hf O O O O O O Hf Hf O Hf Hf O O O O O O Hf Hf O Hf Hf Hf O O Hf O Hf O O Hf O Hf O O Hf Hf O Hf O O O O O O Hf O O O O Hf O Hf O O O Dy O Dy O Dy O O O Ga O O Ga O Ga Dy O O O Ga", "tags": "01100001000110100010110101011010010101101011100000010111000111101101010122212111112121121221121211112112222111212221222222221211222111221122111111111111111111111111", "positions_angstrom": [[4.136, 7.156, 6.378], [8.486, 10.219, 12.85], [7.39, 2.928, 11.096], [8.192, 3.64, 8.696], [0.783, 10.255, 6.03], [3.46, 0.611, 9.062], [5.888, 6.121, 8.596], [2.789, 6.551, 10.842], [10.328, 5.417, 7.975], [1.398, 2.364, 6.523], [1.23, 7.497, 5.949], [3.633, 7.86, 13.5], [9.824, 7.497, 12.1], [1.045, 3.868, 6.099], [2.417, 2.77, 9.97], [9.166, 0.664, 8.895], [3.33, 0.616, 7.454], [4.938, 7.411, 8.993], [3.086, 7.491, 15.003], [4.761, 0.127, 6.915], [5.256, 9.293, 17.725], [2.65, 7.023, 12.424], [5.347, 4.935, 7.574], [3.075, 0.841, 11.744], [4.253, 4.158, 8.484], [5.483, 4.118, 12.704], [7.31, 9.97, 7.131], [1.463, 6.588, 9.918], [9.388, 7.389, 13.704], [4.71, 5.647, 6.259], [8.645, 3.526, 10.283], [0.608, 2.029, 7.904], [0.932, 1.259, 5.394], [1.061, 0.553, 10.062], [3.703, 7.352, 7.937], [3.267, 4.96, 10.946], [5.804, 9.42, 7.199], [4.893, 2.856, 10.572], [9.831, 4.494, 12.741], [8.168, 1.87, 6.749], [10.484, 1.468, 9.302], [9.794, 10.191, 6.626], [7.253, 8.726, 16.388], [5.759, 1.477, 12.656], [8.93, 9.756, 11.337], [0.265, 6.257, 5.506], [1.03, 7.616, 7.578], [5.348, 8.243, 6.131], [2.071, 10.156, 7.048], [5.714, 8.797, 8.703], [7.937, 3.423, 7.123], [9.971, 2.609, 10.297], [8.584, 0.428, 7.373], [2.556, 1.146, 10.301], [3.719, 3.709, 9.925], [8.932, 8.149, 10.902], [6.418, 3.913, 6.946], [10.377, 4.962, 6.412], [2.784, 7.264, 5.521], [4.144, 7.355, 10.401], [7.369, 7.691, 10.969], [9.23, 4.773, 11.216], [0.802, 3.856, 12.872], [0.256, 6.779, 8.743], [5.94, 2.825, 11.816], [7.777, 6.977, 13.684], [2.973, 2.084, 6.825], [9.594, 7.651, 9.479], [0.846, 8.879, 5.179], [10.089, 5.816, 13.774], [8.918, 4.305, 6.168], [6.337, 8.003, 17.569], [3.61, 0.196, 23.757], [10.23, 7.194, 22.294], [6.096, 1.944, 21.994], [4.457, 2.749, 15.992], [6.093, 5.443, 22.001], [5.672, 1.518, 17.642], [2.885, 2.567, 17.048], [3.498, 2.328, 14.164], [0.862, 10.104, 16.226], [9.712, 9.377, 18.007], [0.844, 8.942, 22.001], [9.342, 3.35, 16.062], [0.842, 5.445, 22.007], [6.362, 0.146, 16.397], [9.946, 5.212, 17.931], [2.317, 1.945, 23.386], [6.032, 1.728, 19.572], [8.858, 3.693, 23.762], [8.819, 1.949, 21.798], [6.705, 2.943, 15.434], [10.08, 3.76, 20.152], [3.572, 1.951, 21.802], [10.2, 0.071, 20.186], [10.229, 3.694, 22.291], [8.698, 9.093, 19.736], [3.037, 7.89, 17.633], [7.42, 3.936, 17.172], [9.318, 1.871, 19.705], [6.094, 8.943, 21.998], [9.754, 7.286, 20.133], [7.78, 2.755, 18.817], [3.57, 8.942, 21.805], [3.608, 3.693, 23.76], [8.816, 5.443, 21.805], [2.316, 5.443, 23.39], [3.876, 8.991, 19.415], [2.45, 10.149, 18.643], [3.292, 6.146, 16.609], [2.315, 8.942, 23.389], [9.466, 9.424, 15.982], [8.858, 0.196, 23.752], [8.857, 7.194, 23.764], [7.564, 8.942, 23.386], [1.485, 5.207, 16.238], [10.232, 0.194, 22.285], [6.417, 3.692, 23.812], [3.567, 5.443, 21.804], [7.566, 1.945, 23.382], [3.607, 7.193, 23.759], [4.982, 0.194, 22.287], [6.419, 0.196, 23.812], [1.167, 3.692, 23.818], [5.102, 5.327, 19.129], [7.564, 5.442, 23.389], [7.664, 0.421, 19.711], [9.026, 5.502, 19.668], [1.169, 0.195, 23.812], [1.167, 7.196, 23.821], [6.416, 7.194, 23.814], [8.26, 0.616, 15.879], [4.912, 0.128, 20.124], [4.169, 4.781, 15.163], [4.979, 3.693, 22.286], [8.818, 8.94, 21.804], [7.212, 5.29, 18.942], [3.198, 5.161, 18.406], [0.844, 1.946, 21.998], [4.979, 7.192, 22.288], [5.427, 6.699, 17.287], [9.927, 5.334, 15.888], [4.747, 7.203, 20.024], [5.133, 7.221, 13.301], [6.966, 9.713, 13.174], [2.974, 9.52, 16.139], [0.263, 1.819, 18.31], [2.94, 4.149, 13.269], [8.846, 1.2, 13.298], [6.502, 5.205, 14.25], [9.82, 7.455, 15.415], [7.858, 5.525, 16.063], [5.209, 3.549, 20.121], [6.636, 8.025, 12.604], [5.444, 4.101, 17.404], [4.722, 0.523, 15.416], [4.153, 0.79, 13.221], [9.366, 9.174, 13.877], [0.754, 0.042, 18.181], [1.436, 3.751, 18.034], [8.516, 3.911, 13.565], [7.274, 7.998, 18.877], [3.615, 9.475, 13.624], [8.442, 2.344, 14.684]]}, "structure_after_r2SCAN": {"cell_angstrom": [10.5, 10.5, 29.0], "elements": "Si Si O O Si O O Si O Si Si Si O O O O Si Si O O O O Si O O O O O Si O Si O O O O O Si O Si O Si O O O O O O O O O Si O Si Si Si Si O Si O O O O O Si Si O O O O O O Si O Hf O Hf O O O O O O O O O Hf O Hf Hf O O O O O O Hf Hf O Hf Hf O O O O O O Hf Hf O Hf Hf Hf O O Hf O Hf O O Hf O Hf O O Hf Hf O Hf O O O O O O Hf O O O O Hf O Hf O O O Dy O Dy O Dy O O O Ga O O Ga O Ga Dy O O O Ga", "tags": "01100001000110100010110101011010010101101011100000010111000111101101010122212111112121121221121211112112222111212221222222221211222111221122111111111111111111111111", "positions_angstrom": [[4.136, 7.156, 6.378], [8.459, 9.986, 12.796], [7.46, 2.816, 11.098], [8.192, 3.64, 8.696], [0.783, 10.255, 6.03], [3.46, 0.611, 9.062], [5.888, 6.121, 8.596], [2.79, 6.482, 10.796], [10.328, 5.417, 7.975], [1.398, 2.364, 6.523], [1.23, 7.497, 5.949], [3.629, 7.644, 13.439], [9.731, 7.341, 11.875], [1.045, 3.868, 6.099], [2.447, 2.724, 9.991], [9.166, 0.664, 8.895], [3.33, 0.616, 7.454], [4.938, 7.411, 8.993], [3.11, 7.254, 14.937], [4.761, 0.127, 6.915], [5.313, 8.84, 17.291], [2.632, 6.857, 12.385], [5.347, 4.935, 7.574], [3.082, 0.716, 11.716], [4.253, 4.158, 8.484], [5.616, 3.961, 12.732], [7.31, 9.97, 7.131], [1.435, 6.554, 9.914], [9.452, 7.148, 13.501], [4.71, 5.647, 6.259], [8.667, 3.46, 10.257], [0.608, 2.029, 7.904], [0.932, 1.259, 5.394], [1.061, 0.504, 10.047], [3.703, 7.352, 7.937], [3.352, 4.934, 10.87], [5.804, 9.42, 7.199], [4.928, 2.82, 10.577], [10.174, 4.364, 12.527], [8.168, 1.87, 6.749], [10.504, 1.432, 9.286], [9.794, 10.191, 6.626], [7.361, 8.241, 16.032], [5.82, 1.267, 12.517], [8.698, 9.584, 11.236], [0.265, 6.257, 5.506], [1.03, 7.616, 7.578], [5.348, 8.243, 6.131], [2.071, 10.156, 7.048], [5.714, 8.797, 8.703], [7.937, 3.423, 7.123], [10.008, 2.572, 10.282], [8.584, 0.428, 7.373], [2.552, 1.096, 10.302], [3.751, 3.652, 9.905], [8.774, 8.0, 10.76], [6.418, 3.913, 6.946], [10.377, 4.962, 6.412], [2.784, 7.264, 5.521], [4.113, 7.359, 10.389], [7.217, 7.516, 10.894], [9.267, 4.686, 11.187], [1.143, 3.772, 12.477], [0.256, 6.779, 8.743], [6.005, 2.682, 11.792], [7.846, 6.668, 13.555], [2.973, 2.084, 6.825], [9.493, 7.609, 9.344], [0.846, 8.879, 5.179], [10.394, 5.734, 13.462], [8.918, 4.305, 6.168], [6.413, 7.564, 17.202], [3.848, -0.382, 23.443], [10.468, 6.615, 21.979], [6.334, 1.366, 21.679], [4.605, 2.323, 15.829], [6.331, 4.865, 21.686], [5.966, 0.993, 17.24], [3.044, 2.028, 16.868], [3.597, 2.134, 14.023], [1.048, 9.685, 16.066], [9.887, 8.785, 17.774], [1.082, 8.364, 21.687], [9.456, 2.856, 16.024], [1.08, 4.866, 21.693], [6.53, -0.382, 15.852], [9.998, 4.702, 17.597], [2.555, 1.366, 23.071], [6.205, 1.171, 19.192], [9.096, 3.114, 23.448], [9.057, 1.371, 21.484], [6.886, 2.693, 15.152], [10.316, 3.208, 19.827], [3.81, 1.373, 21.487], [10.398, -0.497, 19.875], [10.467, 3.116, 21.976], [8.805, 8.526, 19.44], [3.124, 7.433, 17.571], [7.65, 3.5, 16.984], [9.473, 1.337, 19.408], [6.332, 8.365, 21.684], [9.902, 6.728, 19.82], [7.924, 2.316, 18.66], [3.808, 8.364, 21.491], [3.846, 3.115, 23.446], [9.054, 4.865, 21.491], [2.554, 4.864, 23.076], [4.036, 8.44, 19.194], [2.652, 9.718, 18.448], [3.256, 5.767, 16.442], [2.553, 8.364, 23.074], [9.676, 9.047, 15.795], [9.096, -0.382, 23.438], [9.095, 6.616, 23.449], [7.803, 8.364, 23.072], [1.529, 4.754, 15.942], [10.471, -0.384, 21.971], [6.655, 3.114, 23.497], [3.805, 4.865, 21.489], [7.804, 1.366, 23.068], [3.845, 6.615, 23.444], [5.22, -0.384, 21.973], [6.657, -0.382, 23.497], [1.405, 3.114, 23.503], [5.219, 4.756, 18.867], [7.802, 4.864, 23.074], [7.864, -0.099, 19.4], [9.194, 4.947, 19.368], [1.408, -0.383, 23.497], [1.405, 6.618, 23.507], [6.654, 6.616, 23.5], [8.426, 0.201, 15.689], [5.156, -0.451, 19.812], [4.226, 4.506, 15.078], [5.217, 3.115, 21.972], [9.057, 8.362, 21.489], [7.338, 4.842, 18.702], [3.297, 4.633, 18.121], [1.083, 1.367, 21.684], [5.217, 6.613, 21.973], [5.533, 6.242, 16.86], [9.985, 4.891, 15.461], [4.947, 6.654, 19.734], [5.137, 6.983, 13.304], [6.976, 9.459, 13.354], [3.166, 9.223, 16.105], [0.388, 1.264, 18.008], [3.172, 3.98, 13.136], [8.855, 0.98, 13.121], [6.36, 5.108, 14.434], [9.879, 7.111, 15.206], [8.005, 5.144, 15.895], [5.378, 2.977, 19.821], [6.651, 7.765, 12.612], [5.63, 3.607, 17.181], [4.79, 0.232, 15.12], [4.214, 0.561, 13.134], [9.437, 8.924, 13.698], [0.91, -0.507, 18.075], [1.461, 3.23, 17.685], [9.225, 3.692, 13.699], [7.324, 7.581, 18.533], [3.64, 9.236, 13.474], [8.607, 2.057, 14.544]]}, "notes_on_the_results": {"known_limit": "Where our DFT code holds a lanthanide's 4f shell in the core, it uses pslibrary's PAW files with an added f projector. That projector was set by agreement with VASP, so a repeat in VASP isn't wholly independent. "}, "run_times": ["melt and quench of 2 cells with the learned potential PET-MAD, 64 runs (164 atoms): 2,379 to 7,115 s each on 4 vCPUs (AMD EPYC, Intel Xeon).", "r²SCAN relaxation in our DFT code, 128 runs (164 atoms): 133 to 1,207 s each on 16 vCPUs (AMD EPYC, Intel Xeon).", "HSE06 single point in our DFT code, 4 runs (164 atoms): 446 to 975 s each on 16 vCPUs (AMD EPYC, Intel Xeon)."]}